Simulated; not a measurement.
{"series": "Knocking Si, kicked with any ligands of its own, off Si₀.₅Ge₀.₅(100)-(2×1), with one H on each dimer atom, along the normal, after a modification (8 in the cell, or 6.5 per nm²)", "what_changes": "the modifier, and with it the site", "about": "These values are gathered from the members' own records, and the series may have further members that aren't given here. A pair of members is compared in the methods that have both. The methods disagree on it if two put it in opposite orders, each by more than any stated margin, and it's otherwise too close to tell if one is within that margin. Signs are counted likewise. A percentage is null where the mean size is within the margin. Agreement between methods doesn't show that they're right.", "quantities": [{"quantity": "the least kick that takes it off, in eV", "methods_and_checks": ["Molecular dynamics in r²SCAN in VASP, on few k-points, with each threshold found to within 3%. Where surfaces are compared, each has one site, chosen for its few bonds to the host, and beside a foreign atom if any is. It needn't be the easiest site. A group's atoms all get the same velocity, and the threshold for a recoil of just one of them could be quite different. A sample was searched again in other functionals. Three thresholds in r²SCAN were checked against electron-beam damage. A threshold's largest part is the energy to free an atom, which was checked by 24 elements' cohesive energies, without zero-point or spin–orbit terms. In r²SCAN those are a mean of 0.36 eV (6%) off, and the differences between elements 0.51 eV (25%), of which 94% have the right sign. The three thresholds meet the marks that were set beforehand, and those differences miss theirs, of 20%. Neither check has a surface of this sort, so it's unchecked."], "members": [{"member": "H replaced by Cl: SiCl from atom 68, with 3 bonds to Ge", "r²SCAN": 7.35}, {"member": "H replaced by F: SiF₃ from atom 75, with 1 bond to Ge", "note": "Its own record lists doubts.", "r²SCAN": 3.5}, {"member": "added O: SiH from atom 70, with 3 bonds to O", "note": "SiHO leaves.", "r²SCAN": 18.9}]}, {"quantity": "the frozen removal energy, in eV", "methods_and_checks": ["In VASP, on few k-points. The energy to take the kicked atoms far away with every atom frozen, theirs and the slab's, as single points on the r²SCAN structure. The slab and the free atoms are each neutral, and each the lowest that a few starting spins led to. The other methods start from r²SCAN's electronic states, and only rVV10 has long-range dispersion. Nothing relaxes, so it's more than a desorption energy. It can't be measured."], "members": [{"member": "H replaced by Cl: SiCl from atom 68, with 3 bonds to Ge", "r²SCAN": 5.61, "r²SCAN+rVV10": 5.88, "PBEsol": 5.48, "RPBE": 4.58, "HSE06": 5.65}, {"member": "H replaced by F: SiF₃ from atom 75, with 1 bond to Ge", "note": "Its own record lists doubts.", "r²SCAN": 2.83, "r²SCAN+rVV10": 3.0, "PBEsol": 2.85, "RPBE": 2.37, "HSE06": 2.8}, {"member": "added O: SiH from atom 70, with 3 bonds to O", "r²SCAN": 14.42, "r²SCAN+rVV10": 14.57, "PBEsol": 14.08, "RPBE": 12.73, "HSE06": 14.69}], "agreement": {"margin": 0.1, "all methods": {"on_each_member's_sign": {"agree": 3, "disagree": 0}, "on_each_pair's_order": {"agree": 3, "disagree": 0}}, "r²SCAN+rVV10 against r²SCAN": {"on_each_member's_sign": {"agree": 3, "disagree": 0}, "on_each_pair's_order": {"agree": 3, "disagree": 0}, "mean_difference": 0.197, "mean_absolute_difference_as_percent_of_the_mean_size": 2.6, "mean_absolute_difference_in_changes_between_members_as_percent_of_their_mean_size": 1.0}, "PBEsol against r²SCAN": {"on_each_member's_sign": {"agree": 3, "disagree": 0}, "on_each_pair's_order": {"agree": 3, "disagree": 0}, "mean_difference": -0.15, "mean_absolute_difference_as_percent_of_the_mean_size": 2.1, "mean_absolute_difference_in_changes_between_members_as_percent_of_their_mean_size": 3.1}, "RPBE against r²SCAN": {"on_each_member's_sign": {"agree": 3, "disagree": 0}, "on_each_pair's_order": {"agree": 3, "disagree": 0}, "mean_difference": -1.06, "mean_absolute_difference_as_percent_of_the_mean_size": 13.9, "mean_absolute_difference_in_changes_between_members_as_percent_of_their_mean_size": 10.6}, "HSE06 against r²SCAN": {"on_each_member's_sign": {"agree": 3, "disagree": 0}, "on_each_pair's_order": {"agree": 3, "disagree": 0}, "mean_difference": 0.0933, "mean_absolute_difference_as_percent_of_the_mean_size": 1.5, "mean_absolute_difference_in_changes_between_members_as_percent_of_their_mean_size": 2.6}}}]}